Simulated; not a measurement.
{"formula": "Tl4Nd3TmS8", "space_group": "R-3m", "property": "band gap", "method": {"name": "HSE06, without phonons or spin–orbit coupling, but for the values that name the coupling", "program": "our DFT code", "known_error": "In our tests on six semiconductors with 4f electrons in the core, HSE06's gap was narrower than the measured one, mostly an edge of absorption, by 0.35 eV on average and by up to 0.6."}, "notes": ["Whether the gap is direct is left open, since the calculated cell is nearly 4 copies of a smaller one, whose bands it folds together.", "Real 4f levels can lie within the gap, and absorb light below it.", "The remaining notes are on the crystal's structure and ground state.", "Nd and Tm are calculated as trivalent, with their 4f electrons held in the core, so those moments and levels are left out. Their PAW files are pslibrary's, regenerated with an added f projector that was set by agreement with VASP.", "Tm's empty 4f level may really lie below the conduction band, and narrow the gap.", "The ground state's values with spin–orbit coupling are our DFT code's without it, plus the changes that VASP finds in r²SCAN, since our DFT code can't add it with our PAW files that hold 4f electrons in the core."], "values": {"band_gap_eV": 2.02, "gap_type": null, "least_direct_gap_eV": null, "band_gap_with_spin_orbit_eV": 2.01}, "structure": {"cell": {"a": 8.182, "c": 22.32}, "sites": [["Tl", "3a", 0, 0, 0], ["Tl", "9e", 0.5, 0, 0], ["Nd", "9d", 0.5, 0, 0.5], ["Tm", "3b", 0, 0, 0.5], ["S", "6c", 0, 0, 0.2363], ["S", "18h", 0.1609, 0.8391, 0.5677]], "relaxed_in": "r²SCAN+rVV10", "starting_structure": "a calculated one from the Alexandria database"}, "ground_state": {"method": "r²SCAN+rVV10", "program": "our DFT code", "energy_above_hull_meV_per_atom": 8, "band_gap_eV": 1.61, "band_gap_with_spin_orbit_eV": 1.6, "magnetic_order_without_4f_moments": "none"}, "notes_on_the_results": {"notes": ["The gap with spin–orbit coupling is HSE06's, less the 0.01 eV that the coupling takes from the gap in VASP's r²SCAN on this structure. That is only an estimate. The coupling can't be added in our DFT code, since our PAW files with 4f electrons in the core are only scalar-relativistic."]}, "run_times": {"this_property": ["Our DFT code, HSE06 single point with band energies (16 atoms, 25 k-points, bands at 3 k-points): 1.9 min on 16 vCPUs (Intel Xeon)."]}}